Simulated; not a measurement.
{"formula": "Li4Si2H", "space_group": "Cmmm", "property": "surface energy and work function", "of": {"face": "(0 1 0)", "terminations": ["Li, with Si at 0.21 Å beneath it as cut", "Li2H, with Li at 1.98 Å beneath it as cut"]}, "method": {"name": "r²SCAN on a slab", "program": "dft", "known_error": "In our r²SCAN tests, work functions were 0.2 eV too low on average and up to 0.7 (37 faces of 16 crystals), and five elements' mean surface energies within 21% of measurement; compounds' are untested."}, "notes": ["The surface stress is rough: in our test on one face of a metal, it went from 0.8 to 1.9 N/m with the mesh and the thickness.", "The slab's two sides differ, so its energy and stress are their means, and any pair of numbers is in the order of the terminations.", "The slab is bare and stoichiometric. A learned potential (PET-OMat) chose its cut and starting positions, from which r²SCAN relaxed it, with its middle held. A reconstruction may have been missed, and no other thickness was tried."], "values": {"mean_surface_energy_J_per_m2": 0.65, "work_function_eV": [3.91, 2.14], "mean_tensile_surface_stress_averaged_over_directions_N_per_m": 0.1, "outer_atoms_move_out_from_slab_middle_A": [{"Li": 0.28}, {"Li": -0.32, "H": 0.07}]}, "structure": {"cell": {"a": 3.746, "b": 11.752, "c": 4.124}, "sites": [["Li", "2a", 0, 0, 0], ["Li", "2c", 0.5, 0, 0.5], ["Li", "4i", 0, 0.3317, 0], ["Si", "4j", 0, 0.1865, 0.5], ["H", "2b", 0.5, 0, 0]], "relaxed_in": "r²SCAN", "starting_structure": "a calculated one from the Open Quantum Materials Database", "slab": {"atoms": 21, "thickness_A": 17.6, "surface_cell": {"a": 3.75, "b": 4.12, "gamma": 90.0}}}, "ground_state": {"method": "r²SCAN", "program": "dft", "energy_above_hull_meV_per_atom": 0, "magnetic_order": "none"}, "notes_on_the_results": {"notes": ["The cut breaks 12.9 Li–Si (2.88 Å) and 6.5 Li–H (1.98 Å) bonds per nm², besides 12.9 Li–Si (3.01 Å) contacts, for the two new faces together.", "Another cut of this face gives 0.57 J/m²."]}, "run_times": {"this_property": ["The learned potential PET-OMat, first guess at the structure, which DFT may not use (7 atoms): 6 s on 4 vCPUs (AMD EPYC).", "The learned potential PET-OMat, screening and relaxations of candidate slabs, 3 runs (at most 112 atoms): from 52 s (1 face) to 9.7 min (14 faces) on 16 vCPUs (AMD EPYC), summing to 11 min.", "r²SCAN relaxation in a fixed cell, 5 runs (cell with vacuum): from 20 s (21 atoms, 90 k-points, 6 steps) to 39 s (56 atoms, 25 k-points, 7 steps) on 16 vCPUs (AMD EPYC), summing to 2.3 min.", "r²SCAN single point, 10 runs: from 12 s (7 atoms, 2,400 k-points) to 59 s (56 atoms, 64 k-points, cell with vacuum) on 16 vCPUs (AMD EPYC), summing to 4.1 min.", "Together these used 4.8 vCPU-hours.", "These runs were for 5 cuts of its faces together."]}}